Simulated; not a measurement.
{"formula": "Cs3BaGe2Cl9", "space_group": "P-3m1", "property": "orbital make-up of the electronic states", "method": {"name": "r²SCAN+rVV10, with Löwdin's projections of the states", "program": "our DFT code", "known_error": "In our tests on 61 crystals, our DFT code and VASP agreed within 0.05 eV on a centre and 1 point on a share nine times in ten, but another choice of orbitals often changes a share by 10 to 60% of itself, and typically moves a centre by 0.1 eV, or by 0.3 for an early metal's d and 0.7 for a metal's p."}, "notes": ["Our DFT code projects the states on free atoms' orbitals, made orthogonal by Löwdin's method, and our own script averages over energy, so counts and shares are approximate.", "A shell's centre is the mean energy of the middle 80% of its filled states, over all its element's atoms, and its marks are the means around their 10% and 90% points. Its count includes its share of the bonds, so a formally empty shell has one too.", "Energies are from the valence-band top, and states are counted down to −17 eV. A shell may have gaps between its marks, so its centre is a mean and needn't be a level. Weight in a distant band can pull a mark far out, and the centre too.", "The shares of the highest filled and the lowest empty state are means over any states that are degenerate with them. Those within 0.3 eV can differ, since a flatter band nearby can outweigh that state.", "The rest of the states lies in shells that aren't named, such as most elements' outer s, or in no orbital, as between the atoms. Most metals' empty p shells aren't projected on, so their neighbours' counts and shares take in part of that weight.", "The empty d shell of Ba is projected on for the shares, and not for the counts.", "The empty d shell of Cs isn't projected on, so the other atoms' shares take in part of that weight.", "The d shell of Ba is wide enough to take in part of the neighbours' states, so its weight in the filled states can be too high.", "These states are calculated without spin–orbit coupling, which would split Ba 5p and Cs 5p.", "The remaining notes are on the crystal's structure and ground state.", "The gap of a halide in r²SCAN+rVV10 is typically 25 to 35% too narrow, by our tests."], "values": {"filled_shells": {"Cs 5p": {"electrons_per_atom": 6.0, "centre_eV": -8.17, "lower_mark_eV": -8.3, "upper_mark_eV": -8.0}, "Ba 5p": {"electrons_per_atom": 6.0, "centre_eV": -12.4, "lower_mark_eV": -13.2, "upper_mark_eV": -11.7}, "Ge 4s": {"electrons_per_atom": 1.9, "centre_eV": -6.24, "lower_mark_eV": -10.4, "upper_mark_eV": -0.7}, "Ge 4p": {"electrons_per_atom": 1.5, "centre_eV": null, "lower_mark_eV": null, "upper_mark_eV": -3.1}, "Cl 3p": {"electrons_per_atom": 5.6, "centre_eV": -3.08, "lower_mark_eV": -4.7, "upper_mark_eV": -2.3}}, "shares_within_0.3_eV_of_the_valence_band_top_percent": {"Cl 3p": 58, "Ge 4s": 34, "Ge 4p": 2, "Ba 5d": 1, "the rest": 5}, "shares_within_0.3_eV_of_the_conduction_band_bottom_percent": {"Ge 4p": 68, "Cl 3p": 10, "Ba 5d": 5, "the rest": 16}, "shares_of_the_highest_filled_state_percent": {"Cl 3p": 61, "Ge 4s": 35, "Ge 4p": 1, "the rest": 3}, "shares_of_the_lowest_empty_state_percent": {"Ge 4p": 65, "Cl 3p": 7, "Ba 5d": 6, "Ge 4s": 1, "the rest": 21}}, "structure": {"cell": {"a": 7.652, "c": 9.709}, "sites": [["Cs", "1a", 0, 0, 0], ["Cs", "2d", "1/3", "2/3", 0.2983], ["Ba", "1b", 0, 0, 0.5], ["Ge", "2d", "1/3", "2/3", 0.846], ["Cl", "3e", 0.5, 0, 0], ["Cl", "6i", 0.1756, 0.8244, 0.6885]], "relaxed_in": "r²SCAN+rVV10", "starting_structure": "a calculated one from the Alexandria database"}, "ground_state": {"method": "r²SCAN+rVV10", "program": "our DFT code", "energy_above_hull_meV_per_atom": 68, "magnetic_order": "none"}, "notes_on_the_results": {"notes": ["Part of Ge 4p lies far down, among the s bands, which pull its lower mark down to −15.5 eV, and can pull its centre too, which comes out at −6.15 eV, so neither is given as a value.", "The highest energy at which Cs 5p holds most of the states is −7.97 eV, with no empty range between that and the next filled states. The highest energy at which Ba 5p holds most of the states is −12.32 eV, and the next band begins 3.60 eV above that."]}, "run_times": {"this_property": ["Our DFT code, r²SCAN+rVV10 single point with density of states, 2 runs (15 atoms, 48 k-points, 486-point k-mesh for the density of states): 25 to 30 s each on 16 vCPUs (Intel Xeon).", "Of these, the runs added for the analysis of the shells (methods run: r²SCAN+rVV10) used 8.0 vCPU-minutes.", "Of these, the runs added for the analysis of the band edges (methods run: r²SCAN+rVV10) used 6.7 vCPU-minutes.", "A calculation may also rest on runs that weren't added for it."]}}